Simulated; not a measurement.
{"formula": "Rb2RuO2F4", "space_group": "C2/m", "property": "band gap", "method": {"name": "HSE06, without phonons or spin–orbit coupling, but for the values that name the coupling", "program": "dft", "known_error": "In our tests on 13 compounds of Ru, Rh or Os without moments, to which it gave under 2.3 eV, HSE06's gap was always wider than the measured one, by 0.35 eV on average."}, "notes": ["If this gap lies between the filled and the empty d levels of Ru, excitations within that shell can absorb light far below it.", "HSE06's band edges were sought on its k-mesh, at points where the ground state's bands lie at or near their edges, and where its own levels pointed to a narrower gap. So a place that symmetry doesn't fix is usually taken from those bands, and is only rough.", "Coordinates of k are in the reciprocal axes of the conventional cell."], "values": {"band_gap_eV": 3.12, "gap_type": "indirect, but nearly direct", "valence_top_at": "near k = (0.04, 0.46, −0.3)", "conduction_bottom_at": "zone-boundary point k = (0.5, 0.5, −0.5)", "least_direct_gap_eV": 3.13, "least_direct_gap_at": "zone-boundary point k = (0.5, 0.5, −0.5)", "band_gap_with_spin_orbit_eV": 3.12}, "structure": {"cell": {"a": 10.044, "b": 6.096, "c": 4.77, "beta": 90.79}, "sites": [["Rb", "4i", 0.3395, 0, 0.7041], ["Ru", "2a", 0, 0, 0], ["O", "4i", 0.131, 0, 0.2338], ["F", "8j", 0.0886, 0.2366, 0.7887]], "relaxed_in": "r²SCAN", "starting_structure": "a calculated one from the Alexandria database"}, "ground_state": {"method": "r²SCAN", "program": "dft", "energy_above_hull_meV_per_atom": 0, "band_gap_eV": 1.44, "magnetic_order": "none"}, "notes_on_the_results": {"notes": ["Spin–orbit coupling doesn't change the gap in r²SCAN on this structure, and so is taken not to change HSE06's."]}, "run_times": {"this_property": ["HSE06 single point with band energies (9 atoms, 105 k-points, bands at 6 k-points): 17 s on 16 vCPUs (Intel Xeon).", "r²SCAN+SOC single point with band energies (9 atoms, 72 k-points, with a search for the band edges over many further k-points): 9 s on 16 vCPUs (Intel Xeon).", "Together these used 6.9 vCPU-minutes.", "Of these, the runs added for a study of the band edges with spin–orbit coupling (methods run: r²SCAN+SOC) used 2.4 vCPU-minutes.", "A calculation may also rest on runs that weren't added for it."]}}